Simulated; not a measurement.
{"formula": "Cu2CrF6", "space_group": "Pnnm", "property": "magnetic moments under pressure", "method": {"name": "r²SCAN+U (U = 1 eV on Cr), from cells of slightly less and more volume with the shape and atoms relaxed, at 0 K", "program": "dft", "known_error": "In our tests of r²SCAN on three strongly magnetic metals, the net moment's fall with pressure was within 12% of the measured one in two of them, but three times too small in YFe₂, and in 29 crystals whose d ln m/d ln V was 1 or more, another meta-GGA found no magnetic order in half, and typically differed by a factor of two in the rest."}, "notes": ["The remaining notes are on the crystal's structure and ground state.", "r²SCAN+U can choose the wrong magnetic order, or give one to a crystal that really has none."], "caution": "The crystal's structure or ground state is in some doubt; see the notes after the results.", "structure": {"cell": {"a": 4.834, "b": 5.506, "c": 8.581}, "sites": [["Cu", "4e", 0, 0, 0.1892], ["Cr", "2c", 0, 0.5, 0], ["F", "4g", 0.1734, 0.1829, 0], ["F", "8h", 0.235, 0.6321, 0.1584]], "relaxed_in": "r²SCAN+U (U = 1 eV on Cr)", "starting_structure": "a calculated one from the Alexandria database"}, "values": {"log_moment_slope_with_log_volume": 0.02, "hydrostatic_bulk_modulus_GPa": 38.5}, "ground_state": {"method": "r²SCAN+U", "program": "dft", "energy_above_hull_meV_per_atom": 67, "magnetic_order": "ferrimagnetic", "kind_of_order_is_decided_in_this_method": false}, "notes_on_the_results": {"notes": ["With 2% less and more volume (steps of 0.02 in ln V), and the shape and atoms relaxed, in the same magnetic order, the pressure changes by +0.81 and −0.73 GPa, which is a bulk modulus of 38.5 GPa. Each 1% of volume changes a by 0.87%, b by 0.28% and c by −0.15%.", "The integral of the spin density's size, which is 0.46 μB per atom, changes by −0.05% when squeezed and by +0.04% when stretched, so d ln m/d ln V is 0.02. The net moment doesn't change.", "The remaining notes are on the crystal's structure and ground state.", "The magnetic order is undecided, since the lowest states are too close to rank with confidence.", "The crystal comes out as a metal with its U, which suits insulators: a U favours moments, and an order of charges or orbitals that would open a gap can be missed."]}, "run_times": {"this_property": ["r²SCAN+U relaxation in a fixed cell, 8 runs (18 atoms, 392 k-points, spin-polarised): from 35 s to 83 s (both of those: 4 steps) on 16 vCPUs, summing to 7.7 min."]}}